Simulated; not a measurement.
{"formula": "NiAsO4·H2O", "space_group": "C2/c", "property": "magnetic ground state among collinear orders", "method": {"name": "r²SCAN+U (U = 2.4 eV on Ni)", "program": "dft", "known_error": "On oxides and halides with a U in our tests, it told rightly whether a magnet has a net moment or is an antiferromagnet in 158 of 184, missed measured ordered moments by 0.3 μB on average, and gave an order to 10 of 11 that really have none. Its competing phases and elements may have used any of our builds. Put on one zero, their energies agreed within 0.13 meV per atom in nine of ten, but about one magnetic run in fifty ended in another state."}, "notes": ["The moments are spins alone, and a site's is that within a sphere whose radius is about 0.4 of its atom's shortest bond.", "A label such as O2 counts that element's sites, in the structure's order.", "In our tests on oxides, the gap in r²SCAN with a U missed measured ones by 0.5 eV on average, and was about as often too wide as too narrow."], "caution": "Some of these results are doubtful; see the notes after them.", "values": {"magnetic_order": "antiferromagnetic", "kind_of_order_is_decided_in_this_method": true, "net_moment_μB_per_formula_unit": 0.0, "site_moments_μB": {"Ni": [1.06, -1.06], "O2": [0.03, -0.03], "O3": [0.05, -0.05]}, "list_of_orders": [{"order": "the ground state's order (spins opposed in all of the Ni–Ni pairs at 3.88 Å and none at 5.19 Å)", "energy_meV_per_magnetic_atom": -8.6}, {"order": "spins opposed in all of the Ni–Ni pairs at 3.88 Å and half at 5.19 Å", "energy_meV_per_magnetic_atom": -8.2}, {"order": "spins opposed in all of the Ni–Ni pairs at 3.88 Å and all at 5.19 Å", "energy_meV_per_magnetic_atom": -7.7}, {"order": "spins opposed in half of the Ni–Ni pairs at 3.88 Å and none at 5.19 Å", "energy_meV_per_magnetic_atom": -4.3}, {"order": "parallel spins", "energy_meV_per_magnetic_atom": 0}]}, "structure": {"cell": {"a": 6.831, "b": 7.812, "c": 7.265, "beta": 113.26}, "sites": [["Ni", "4c", 0.25, 0.25, 0], ["H", "8f", 0.0783, 0.0455, 0.6933], ["As", "4e", 0, 0.432, 0.25], ["O", "4e", 0, 0.8778, 0.25], ["O", "8f", 0.0207, 0.3097, 0.0673], ["O", "8f", 0.2271, 0.4511, 0.8518]], "relaxed_in": "r²SCAN+U (U = 2.4 eV on Ni)", "starting_structure": "a calculated one from the Open Quantum Materials Database"}, "ground_state": {"method": "r²SCAN+U", "program": "dft", "energy_above_hull_meV_per_atom": 65}, "notes_on_the_results": {"notes": ["By their coarse meshes of k-points, the list's energies can be several meV off.", "Spins are opposed in all of the Ni–Ni pairs at 3.88 Å and in none at 5.19 Å. The spins form alternating (001) layers, 3.3 Å apart.", "This is the lowest state found from nine collinear starts. The list's distances and energies, per Ni, are from rougher runs with fewer k-points, on the structure relaxed from parallel spins. With the full k-points, and relaxed only where that promised a gain, this state lies 8.6 meV per Ni below parallel spins. Relaxing this order promised next to no gain, so its structure is the one to which the parallel start relaxed. The list leaves out further states, from −2.8 up.", "The electrons with a U may settle in several states, and this is the lowest that a search found in this cell. A run that starts from free atoms' orbitals, with high parallel spins, ends instead in another insulating state with moments of 2.1 μB. That lies 50 meV per atom above the lowest state that a search of the orbitals finds, with both on a starting guess that a learned potential had relaxed and DFT hadn't."]}}